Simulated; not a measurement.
{"formula": "NdRhSi2", "space_group": "Cmcm", "property": "surface energy and work function", "of": {"face": "(0 0 1)", "termination": "NdRhSi2, with NdRhSi2 at 2.09 Å beneath it as cut"}, "method": {"name": "r²SCAN on a slab", "program": "our DFT code", "known_error": "In our r²SCAN tests, work functions were 0.2 eV too low on average and up to 0.7 (37 faces of 16 crystals), and five elements' mean surface energies within 21% of measurement; compounds' are untested."}, "notes": ["The surface stress is rough: in our test on one face of a metal, it went from 0.8 to 1.9 N/m with the mesh and the thickness.", "The cut breaks 16.8 Nd–Si (3.18 to 3.19 Å), 11.2 Nd–Rh (3.24 Å), 5.6 Rh–Si (2.40 Å) and 2.8 Si–Si (2.48 Å) bonds per nm², for the two new faces together.", "The slab is bare and stoichiometric. A learned potential (PET-OMat) chose its cut and starting positions, from which r²SCAN relaxed it. A reconstruction may have been missed, and no other thickness was tried.", "The remaining notes are on the crystal's structure and ground state.", "Nd is calculated as trivalent, with its 4f electrons held in the core, so their moment and levels are left out. Its PAW file is pslibrary's, regenerated with an added f projector that was set by agreement with VASP."], "structure": {"cell": {"a": 4.26, "b": 16.739, "c": 4.175}, "sites": [["Nd", "4c", 0, 0.1052, 0.25], ["Rh", "4c", 0, 0.3198, 0.25], ["Si", "4c", 0, 0.4602, 0.25], ["Si", "4c", 0, 0.7505, 0.25]], "relaxed_in": "r²SCAN", "starting_structure": "a calculated one from the Materials Project", "slab": {"atoms": 24, "thickness_A": 12.5, "surface_cell": {"a": 4.26, "b": 8.64, "gamma": 75.7}}}, "values": {"surface_energy_J_per_m2": 1.35, "work_function_eV": 3.93, "tensile_surface_stress_averaged_over_directions_N_per_m": 2.0, "outer_atoms_move_out_from_slab_middle_A": {"Nd": -0.1, "Rh": 0.05, "Si": {"least": -0.16, "greatest": 0.01}}}, "ground_state": {"method": "r²SCAN", "program": "our DFT code", "energy_above_hull_meV_per_atom": 6, "magnetic_order_without_4f_moments": "none"}, "run_times": {"this_property": ["The learned potential PET-OMat, first guess at the structure, which DFT may not use (8 atoms): 12 s on 4 vCPUs (AMD EPYC).", "The learned potential PET-OMat, screening and relaxations of candidate slabs, 3 runs (at most 112 atoms): from 34 s (1 face) to 3.2 min (13 faces) on 16 vCPUs (AMD EPYC), summing to 4.6 min.", "Our DFT code, r²SCAN relaxation in a fixed cell, 6 runs (cell with vacuum): from 14 s (16 atoms, 81 k-points, 4 steps) to 59 s (32 atoms, 45 k-points, 6 steps) on 16 vCPUs (AMD EPYC), summing to 4.1 min.", "Our DFT code, r²SCAN single point, 11 runs: from 17 s (8 atoms, 1,352 k-points) to 62 s (32 atoms, 100 k-points, cell with vacuum) on 16 vCPUs (AMD EPYC), summing to 6.5 min.", "Together these used 4.1 vCPU-hours.", "These runs were for 6 cuts of its faces together."]}}